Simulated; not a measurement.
{"formula": "Pd8Pt2Ge", "space_group": "C2/m", "property": "Bader charges", "method": {"name": "r²SCAN, with Bader's analysis of the density", "program": "our DFT code", "known_error": "In our tests on over 100 crystals, our DFT code's and VASP's mean charges of an element differed by 0.01 e in the median, and by about 0.3 e at most, in perchlorates, where our DFT code's match a calculation with all the electrons."}, "notes": ["A Bader charge is not an oxidation state: in a salt it's usually smaller, and in an alloy it also counts how the atoms share the space.", "Our own script averages the atoms' charges, and gives any maximum of the density on a bond between two like atoms of a non-metal or metalloid to those atoms.", "Electrons between the atoms, as in an electride, count as an atom's unless the density has a maximum there.", "The values leave out spin–orbit coupling."], "structure": {"cell": {"a": 14.035, "b": 3.944, "c": 6.119, "beta": 104.97}, "sites": [["Pd", "4i", 0.0893, 0, 0.4419], ["Pd", "4i", 0.1794, 0, 0.9068], ["Pd", "4i", 0.3653, 0, 0.8254], ["Pd", "4i", 0.4558, 0, 0.2706], ["Pt", "4i", 0.2752, 0, 0.3677], ["Ge", "2a", 0, 0, 0]], "relaxed_in": "r²SCAN", "starting_structure": "a calculated one from the Alexandria database"}, "values": {"mean_charges_e": {"Pd": -0.02, "Pt": -0.19, "Ge": 0.53}, "mean_basin_volumes_Å3": {"Pd": 14.6, "Pt": 16.7, "Ge": 13.1}}, "ground_state": {"method": "r²SCAN", "program": "our DFT code", "energy_above_hull_meV_per_atom": 36, "magnetic_order": "none"}, "run_times": {"this_property": ["Our DFT code, r²SCAN single point with Bader charges (11 atoms, 600 k-points): 17 s on 16 vCPUs (Intel Xeon)."]}}